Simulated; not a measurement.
{"formula": "BOS", "space_group": "P1", "property": "effective masses", "method": {"name": "r²SCAN+rVV10 without spin–orbit coupling or phonons, as the bare bands' conductivity masses, averaged over each edge's carriers at 300 K", "program": "Our DFT code and BoltzTraP2 26.3.1", "known_error": "In our tests against HSE06 with spin–orbit coupling, r²SCAN's mean masses were 8% off for the electrons of 12 semiconductors and 13% off for the holes of nine, which were mostly too light."}, "notes": ["A carrier's mass is the harmonic mean over directions.", "The distance to the next band is the least at one k-point, among the states within 0.1 eV of the edge.", "Coordinates of k are in the reciprocal axes of the conventional cell.", "The remaining notes are on the crystal's structure and ground state.", "The gap in r²SCAN+rVV10 is typically 20 to 30% too narrow, by our tests."], "caution": "Some of these results are doubtful; see the notes after them.", "structure": {"cell": {"a": 4.812, "b": 4.706, "c": 5.121, "alpha": 68.97, "beta": 62.82, "gamma": 60.17}, "sites": [["B", "1a", 0, 0, 0], ["B", "1a", 0.4786, 0.0149, 0.0119], ["O", "1a", 0.2384, 0.8828, 0.1325], ["O", "1a", 0.7378, 0.8992, 0.1175], ["S", "1a", 0.0418, 0.3158, 0.6628], ["S", "1a", 0.4351, 0.3567, 0.6954]], "relaxed_in": "r²SCAN+rVV10", "starting_structure": "a calculated one from the Alexandria database"}, "values": {"electron_mass_mₑ": 0.41, "electron_masses_by_direction_mₑ": {"along a": 0.14, "at 2° from [01−1]": 10, "at 4° from [1−1−1]": 38}, "electron_density_of_states_mass_mₑ": 3.8, "effective_density_of_conduction_states_at_300_K_per_cm3": 1.8e+20, "conduction_bottom_at": "zone-boundary point k = (0.5, 0, 0.5)", "distance_to_the_next_conduction_band_eV": 2.63, "hole_mass_mₑ": 0.91, "hole_masses_by_direction_mₑ": {"at 9° from a": 0.65, "at 10° from the normal to the ac plane": 0.79, "at 5° from the normal to the ab plane": 1.9}, "hole_density_of_states_mass_mₑ": 0.97, "effective_density_of_valence_states_at_300_K_per_cm3": 2.4e+19, "valence_top_at": "zone-boundary point k = (0, 0.5, 0.5)", "distance_to_the_next_valence_band_eV": 2.64}, "ground_state": {"method": "r²SCAN+rVV10", "program": "our DFT code", "energy_above_hull_meV_per_atom": 86, "magnetic_order": "none"}, "repeats": [{"of": "a calculation of effective masses", "report": ["Carrier masses, on the structure that our DFT code relaxed, by BoltzTraP2 on VASP's bands in r²SCAN+rVV10 without spin–orbit coupling, whose gap is 1.37 eV. They are averaged over the carriers in all of a band edge's valleys at 300 K, with one relaxation time. Below, k is in the reciprocal axes of the conventional cell.", "Electrons, whose edge lies at the zone-boundary point k = (0.5, 0, 0.5): 0.13 mₑ along a, 13.1 at 6° from [01−1] and 97 along [1−1−1], with a harmonic mean of 0.39. Their density-of-states mass, with all bands and valleys, is 4.61 mₑ. At the edge's own wavevector, the next band lies 3.61 eV higher. Among the states within 0.1 eV of the edge, that vertical distance falls to about 2.66 eV.", "Holes, whose edge lies at the zone-boundary point k = (0, 0.5, 0.5): 0.65 mₑ at 8° from a, 0.80 at 9° from the normal to the ac plane and 1.98 at 5° from the normal to the ab plane, with a harmonic mean of 0.91. Their density-of-states mass, with all bands and valleys, is 0.98 mₑ. At the edge's own wavevector, the next band lies 2.80 eV lower. Among the states within 0.1 eV of the edge, that vertical distance falls to about 2.65 eV.", "A mass over 50 mₑ is only rough, and the interpolation's noise can make it far too light.", "The interpolation failed this tool's checks on a uniform k-mesh of 648 points, so these masses are from one of 1,716, with any finer points near the band edges.", "Each run chooses its own uniform k-mesh, which here has 1,716 points, so part of any difference from another run may be the mesh's."], "run_times": {"this_calculation": ["BoltzTraP2, band interpolation and Boltzmann transport (6 atoms, 2 bands, 848 irreducible k-points): 27 s on 4 vCPUs (AMD EPYC).", "BoltzTraP2, band interpolation and Boltzmann transport (6 atoms, 2 bands, 2,393 irreducible k-points): 1.7 min on 32 vCPUs (Intel Xeon)."]}}], "notes_on_the_results": {"notes": ["A check of the slopes at some points suggests that the interpolation makes the electrons about 13% too heavy."]}, "run_times": {"this_property": ["Our DFT code, r²SCAN+rVV10 single point with band energies, 5 runs (6 atoms, 100 k-points): from 6 s to 9 s (both of those: bands at 320 k-points) on 16 vCPUs (AMD EPYC), summing to 40 s.", "BoltzTraP2, band interpolation and Boltzmann transport (6 atoms, 2 bands, 848 irreducible k-points): 24 s on 4 vCPUs (AMD EPYC).", "Together these used 12 vCPU-minutes."]}}